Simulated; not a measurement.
{"formula": "Y4GaAsS2", "space_group": "P2/m", "property": "orbital make-up of the electronic states", "method": {"name": "r²SCAN, with Löwdin's projections of the states", "program": "our DFT code", "known_error": "In our tests on 61 crystals, our DFT code and VASP agreed within 0.05 eV on a centre and 1 point on a share nine times in ten, but another choice of orbitals often changes a share by 10 to 60% of itself, and typically moves a centre by 0.1 eV, or by 0.3 for an early metal's d and 0.7 for a metal's p."}, "notes": ["Our DFT code projects the states on free atoms' orbitals, made orthogonal by Löwdin's method, and our own script averages over energy, so counts and shares are approximate.", "A shell's centre is the mean energy of the middle 80% of its filled states, over all its element's atoms, and its marks are the means around their 10% and 90% points. Its count includes its share of the bonds, so a formally empty shell has one too.", "Energies are from the Fermi level, and states are counted down to −17 eV. A shell may have gaps between its marks, so its centre is a mean and needn't be a level. Weight in a distant band can pull a mark far out, and the centre too.", "Densities of states are of both spins, and are converged to about 5%, except beside narrow peaks and in dips. Those at the Fermi level are averaged over about 0.1 eV, so beside a steep edge they take in its tail.", "The rest of the states lies in shells that aren't named, such as most elements' outer s, or in no orbital, as between the atoms. Most metals' empty p shells aren't projected on, so their neighbours' counts and shares take in part of that weight.", "The d shell of Y is wide enough to take in part of the neighbours' states, so its weight in the filled states and at the Fermi level can be too high."], "values": {"filled_shells": {"Y 4d": {"electrons_per_atom": 2.0, "centre_eV": null, "lower_mark_eV": null, "upper_mark_eV": -0.5}, "Ga 4s": {"electrons_per_atom": 1.2, "centre_eV": -5.97, "lower_mark_eV": -6.7, "upper_mark_eV": -4.5}, "Ga 4p": {"electrons_per_atom": 2.4, "centre_eV": -1.08, "lower_mark_eV": -3.5, "upper_mark_eV": -0.4}, "As 4s": {"electrons_per_atom": 1.5, "centre_eV": -11.01, "lower_mark_eV": -11.2, "upper_mark_eV": -10.4}, "As 4p": {"electrons_per_atom": 3.9, "centre_eV": -2.89, "lower_mark_eV": -3.9, "upper_mark_eV": -1.9}, "S 3p": {"electrons_per_atom": 4.7, "centre_eV": -4.81, "lower_mark_eV": -5.7, "upper_mark_eV": -3.9}}, "states_at_the_fermi_level_per_eV_per_atom": 0.21, "mean_states_per_eV_per_atom_in_ranges_from_the_fermi_level": {"−1.5 to 0 eV": 0.48, "−0.3 to 0 eV": 0.26, "0 to 0.3 eV": 0.22, "0 to 1.5 eV": 0.37}, "shares_at_the_fermi_level_percent": {"Y 4d": 66, "Ga 4p": 20, "S 3p": 5, "As 4p": 4, "the rest": 4}, "states_at_the_fermi_level_per_eV_per_atom_of_its_element": {"Y 4d": 0.27, "Ga 4s": 0.002, "Ga 4p": 0.34, "As 4s": 0.001, "As 4p": 0.073, "S 3p": 0.039}}, "structure": {"cell": {"a": 7.053, "b": 3.968, "c": 7.042, "beta": 108.93}, "sites": [["Y", "2m", 0.2477, 0, 0.7523], ["Y", "2n", 0.2528, 0.5, 0.2535], ["Ga", "1a", 0, 0, 0], ["As", "1e", 0.5, 0.5, 0], ["S", "1f", 0, 0.5, 0.5], ["S", "1g", 0.5, 0, 0.5]], "relaxed_in": "r²SCAN", "starting_structure": "a calculated one from the Alexandria database"}, "ground_state": {"method": "r²SCAN", "program": "our DFT code", "energy_above_hull_meV_per_atom": 55, "magnetic_order": "none"}, "notes_on_the_results": {"notes": ["Part of Y 4d lies far down, among the s bands, which pull its lower mark down to −8.9 eV, and can pull its centre too, which comes out at −2.98 eV, so neither is given as a value.", "Within 1.5 eV of the Fermi level the density of states, per eV and atom and averaged over about 0.1 eV, is highest (0.77) at −1.10 eV. It stays above half of that from −1.28 to −0.33 eV. Within 1.5 eV of the Fermi level it is lowest (0.15) at the lower end of that range."]}, "run_times": {"this_property": ["Our DFT code, r²SCAN single point with density of states (8 atoms, 324 k-points, 1,700-point k-mesh for the density of states): 29 s on 16 vCPUs (AMD EPYC)."]}}